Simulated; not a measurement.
{"formula": "Hf2N2S", "space_group": "P6_3/mmc", "property": "relaxed structure and formation energy", "method": {"name": "r²SCAN", "program": "dft", "known_error": "On compounds other than oxides and halides in our tests, it missed measured formation enthalpies by 0.06 eV per atom and volumes by 1.6% on average. Its competing phases and elements may have used any of our builds. Put on one zero, their energies agreed within 0.13 meV per atom in nine of ten, but about one magnetic run in fifty ended in another state."}, "notes": ["A learned potential took the relaxation's first steps, and DFT finished it. No distortion of lower symmetry was looked for, except any that an order of spins or orbitals brings, so the crystal may be unstable against one.", "The values with spin–orbit coupling rest on a further run, with no atom moved. All the others leave it out.", "The hull is built from a list of measured and predicted phases of these elements, in the same method. Most of those were relaxed by a learned potential and then loosely by DFT, which in a few left the potential's cell as it was.", "In our tests the cohesive energies of 22 transition metals missed by 0.4 eV per atom on average, and a compound carries its elements' errors in proportion.", "The formation energy is relative to hcp Hf, N₂ molecules and orthorhombic S₈.", "The gap in r²SCAN is typically 20 to 30% too narrow, by our tests."], "values": {"formation_energy_eV_per_atom": -1.996, "energy_above_hull_meV_per_atom": 0, "cohesive_energy_eV_per_atom": 7.05, "band_gap_eV": 1.21, "gap_is_direct": false, "least_direct_gap_eV": 2.34, "density_g_per_cm3": 9.75, "volume_Å3_per_atom": 14.2, "magnetic_order": "none", "formation_energy_with_spin_orbit_eV_per_atom": -1.991, "band_gap_with_spin_orbit_eV": 1.19, "least_direct_gap_with_spin_orbit_eV": 2.3, "dimensions_of_bonding": 3, "is_polar": false, "nearest_neighbours_Å": {"Hf–N": 2.11, "Hf–S": 2.8}, "neighbours": {"Hf": "4 N (3 at 2.11 and 1 at 2.17 Å) and 3 S at 2.80 Å", "N": "4 Hf (3 at 2.11 and 1 at 2.17 Å)", "S": "6 Hf at 2.80 Å"}, "shortest_distances_of_other_pairs_Å": {"Hf–Hf": 3.33}, "lowest_mixture_of_other_formulas": [{"formula": "Hf3N4", "space_group": "Pnma", "share_of_atoms": 0.7, "formation_energy_eV_per_atom": -1.873, "structure_is_from": "the Materials Project"}, {"formula": "HfS2", "space_group": "P-3m1", "share_of_atoms": 0.3, "formation_energy_eV_per_atom": -1.804, "structure_is_from": "the Materials Project"}], "energy_above_that_mixture_meV_per_atom": -143}, "structure": {"cell": {"a": 3.581, "c": 12.791}, "sites": [["Hf", "4f", "1/3", "2/3", 0.1021], ["N", "4f", "1/3", "2/3", 0.5678], ["S", "2b", 0, 0, 0.25]], "relaxed_in": "r²SCAN", "before_relaxation": {"source": "a calculated one from the Open Quantum Materials Database", "space_group": "P6_3/mmc", "cell": {"a": 3.581, "c": 12.755}, "sites": [["Hf", "4f", "1/3", "2/3", 0.1021], ["N", "4f", "1/3", "2/3", 0.5681], ["S", "2b", 0, 0, 0.25]]}}, "notes_on_the_results": {"notes": ["Through its 4 N and 3 S, Hf shares a face with 1 Hf, edges with 9 Hf, and corners with 6 Hf.", "Another structure of this formula, one from the Materials Project in space group P-3m1, lies 15 meV per atom above the crystal.", "The relaxed crystal is itself among the listed phases, one built by analogy with a form of Zr₂N₂S.", "No moments survive from a start with parallel spins.", "The band gap is indirect, from Γ to K. The least direct gap lies at K."]}, "run_times": {"relaxation_and_ground_state": ["The learned potential PET-MAD, first guess at the structure, which DFT may not use (10 atoms): 13 s on 4 vCPUs (AMD EPYC).", "r²SCAN single point, 3 runs (10 atoms): from 7 s (72 k-points) to 12 s (363 k-points) on 4 vCPUs (AMD EPYC), summing to 31 s.", "r²SCAN relaxation (10 atoms, 98 k-points, 5 steps): 12 s on 4 vCPUs (AMD EPYC).", "r²SCAN single point with band energies, 2 runs (10 atoms, 98 k-points): 7 s (bands at 6 k-points) and 20 s (bands at 58 k-points) on 4 vCPUs.", "r²SCAN+SOC single point with band energies (10 atoms, 72 k-points, bands at 10 k-points): 21 s on 4 vCPUs (AMD EPYC).", "Together these used 6.9 vCPU-minutes."]}}